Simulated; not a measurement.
{"formula": "Mg2AuAlSe4", "space_group": "I-42m", "property": "band gap", "method": {"name": "HSE06, without phonons or spin–orbit coupling, but for the values that name the coupling", "program": "dft", "known_error": "In our tests on 150 semiconductors to which it gave 1 to 4 eV, HSE06 missed the measured gap by 0.3 eV on average, and was up to about 1 eV too narrow in ionic ones."}, "notes": ["HSE06's band edges were sought on its k-mesh, at points where the ground state's bands lie at or near their edges, and where its own levels pointed to a narrower gap. So a place that symmetry doesn't fix is usually taken from those bands, and is only rough.", "The change that spin–orbit coupling makes to the gap is from HSE06 made self-consistent with it.", "In our tests on 16 gaps under 4 eV, HSE06 with the coupling was 0.2 eV narrower than measured on average, and it can be 1 eV narrower in an ionic crystal.", "Coordinates of k are in the reciprocal axes of the conventional cell."], "values": {"band_gap_eV": 2.25, "gap_type": "indirect", "valence_top_at": "near k = (0.6, 0, 0)", "conduction_bottom_at": "Γ", "least_direct_gap_eV": 2.3, "least_direct_gap_at": "Γ", "band_gap_with_spin_orbit_eV": 2.19, "least_direct_gap_with_spin_orbit_eV": 2.22}, "structure": {"cell": {"a": 5.92, "c": 11.374}, "sites": [["Mg", "4d", 0, 0.5, 0.25], ["Au", "2a", 0, 0, 0], ["Al", "2b", 0, 0, 0.5], ["Se", "8i", 0.2324, 0.2324, 0.3783]], "relaxed_in": "r²SCAN+rVV10", "starting_structure": "a calculated one from the Alexandria database"}, "ground_state": {"method": "r²SCAN+rVV10", "program": "dft", "energy_above_hull_meV_per_atom": 74, "band_gap_eV": 1.68, "band_gap_with_spin_orbit_eV": 1.61, "magnetic_order": "none"}, "run_times": {"this_property": ["HSE06 single point with band energies, 2 runs (8 atoms): 26 s (16 k-points, bands at 1 k-point) and 46 s (75 k-points, bands at 5 k-points) on 16 vCPUs (AMD EPYC).", "HSE06+SOC single point with band energies (8 atoms, 16 k-points, bands at 1 k-point): 3.2 min on 16 vCPUs (AMD EPYC).", "Together these used 71 vCPU-minutes."]}}